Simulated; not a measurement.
{"formula": "ScMoAl", "space_group": "Imma", "property": "electric field gradients and quadrupole couplings", "method": {"name": "r²SCAN", "program": "dft", "known_error": "In our tests on 74 crystals, 83 quadrupole couplings of various elements lay typically 10% from the measured ones, and within 25% four times in five, though small ones can be far off."}, "notes": ["The gradients are for atoms at rest. Vzz is the tensor's principal value of largest size. A coupling is the size of eQVzz/h, for the isotope's tabulated quadrupole moment Q (Stone, IAEA, INDC(NDS)-0833, 2021)."], "caution": "Some of these results are doubtful; see the notes after them.", "structure": {"cell": {"a": 5.192, "b": 5.367, "c": 7.738}, "sites": [["Sc", "4e", 0, 0.25, 0.6178], ["Mo", "4c", 0.25, 0.25, 0.25], ["Al", "4a", 0, 0, 0]], "relaxed_in": "r²SCAN", "starting_structure": "a calculated one from the Alexandria database"}, "values": {"sites": {"Sc": {"Vzz_1e21_V_per_m2": -1.39, "asymmetry": 0.22, "isotope": "45Sc", "quadrupole_coupling_size_MHz": 7.42, "highest_NQR_line_MHz": 1.58}, "Mo": {"Vzz_1e21_V_per_m2": 8.8, "asymmetry": 0.26, "isotope": "95Mo", "quadrupole_coupling_size_MHz": 4.68, "highest_NQR_line_MHz": 1.39}, "Al": {"Vzz_1e21_V_per_m2": 3.71, "asymmetry": 0.78, "Vzz_axis": "at 32° to its shortest bond (to Al)", "isotope": "27Al", "quadrupole_coupling_size_MHz": 13.1, "highest_NQR_line_MHz": 3.61}}}, "ground_state": {"method": "r²SCAN", "program": "dft", "energy_above_hull_meV_per_atom": 29, "magnetic_order": "none"}, "notes_on_the_results": {"notes": ["By Löwdin's projections, Al's p orbital along the axis of Vzz holds 0.72 electrons, and the two across it 0.92 each on average. These counts move charge from anions to cations, so they compare only between sites with like neighbours, and to about 0.03 electron. In our tests such counts followed large changes of a gradient, but not always those of about 10%.", "At Sc and Mo, a coarser mesh of k-points may change the gradient by up to a quarter, or by 0.04 × 10²¹ V/m² where it is small."]}, "run_times": {"this_property": ["r²SCAN single point with electric field gradients (6 atoms, 3,840 k-points): 9 s on 16 vCPUs (AMD EPYC).", "r²SCAN single point with electric field gradients (6 atoms, 12×12×12 k-mesh): 18 s on 4 vCPUs (AMD EPYC).", "r²SCAN single point (6 atoms, 800 k-points): 13 s on 4 vCPUs (AMD EPYC).", "Together these used 4.5 vCPU-minutes."]}}